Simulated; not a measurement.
{"material": "amorphous Al₅₅Ti₃₀Y₁₅ oxide", "nominal_atomic_percent": {"Al": 20.75, "O": 62.26, "Ti": 11.32, "Y": 5.66}, "how_its_cells_were_made": "The learned potential PET-MAD-S 1.6 cooled 6 melts of about 98 atoms (starting temperature 3300 to 3600 K) at 72 to 79 K/ps, with its pressure corrected to DFT's, to 45% of their starting temperature, and then to 300 K in a few ps. VASP, in r²SCAN+rVV10 without spin, then relaxed each glass's atoms and volume at 0 K. Springs kept the hot anions from pairing. So fast a quench leaves more disorder than a real glass has, and the composition may really crystallise or unmix.", "cell": "Number 1 of 6. One cell's values scatter about the glass's.", "atoms_in_the_cell": {"Al": 20, "O": 61, "Ti": 11, "Y": 6}, "structure": {"method": "A learned potential's quench, last relaxed in r²SCAN+rVV10 by our DFT code.", "cubic_cell_side_angstrom": 10.31, "positions_angstrom": {"Al": [[9.95, 0.27, 4.57], [5.02, 4.87, 8.75], [8.07, 4.68, 7.76], [10.03, 6.43, 10.07], [2.38, 6.62, 8.4], [9.0, 3.02, 5.17], [1.2, 2.61, 2.88], [2.62, 5.41, 3.59], [4.39, 8.5, 3.92], [2.39, 4.97, 0.57], [0.46, 0.08, 1.67], [1.3, 0.07, 9.1], [4.1, 3.03, 2.33], [6.22, 2.37, 8.75], [3.33, 2.11, 9.86], [5.59, 0.9, 1.07], [10.13, 3.27, 0.27], [2.89, 0.58, 4.16], [5.71, 8.46, 0.2], [0.9, 4.94, 6.09]], "O": [[6.5, 9.0, 8.98], [5.65, 2.08, 2.43], [5.71, 7.64, 2.98], [4.47, 2.81, 8.7], [8.51, 5.47, 9.33], [4.89, 2.45, 5.41], [0.71, 4.76, 10.25], [4.28, 4.61, 3.05], [9.1, 0.09, 1.05], [9.2, 7.92, 9.22], [1.1, 0.52, 3.44], [7.47, 2.64, 4.32], [3.31, 5.4, 9.33], [7.87, 8.63, 6.99], [9.87, 2.8, 3.56], [4.6, 0.04, 3.86], [8.61, 0.09, 3.5], [1.53, 9.78, 0.4], [1.45, 4.35, 2.56], [9.24, 6.58, 1.35], [5.88, 4.73, 0.12], [8.76, 3.85, 1.25], [2.92, 8.66, 2.65], [0.21, 9.04, 5.21], [9.41, 2.39, 9.28], [8.41, 7.35, 4.19], [6.77, 1.75, 0.04], [1.16, 6.55, 4.0], [6.92, 7.18, 0.33], [6.95, 1.07, 7.84], [2.9, 2.15, 3.28], [1.04, 3.5, 7.2], [3.45, 7.5, 7.24], [5.62, 8.2, 5.73], [1.38, 7.18, 9.81], [0.27, 8.67, 2.38], [2.31, 4.47, 5.15], [6.27, 5.77, 5.21], [9.83, 1.49, 5.81], [2.69, 6.31, 1.7], [4.04, 0.84, 0.43], [6.75, 0.23, 5.41], [10.07, 0.19, 8.19], [4.02, 8.17, 0.03], [7.15, 5.3, 2.6], [9.71, 4.72, 5.2], [0.59, 1.98, 1.3], [2.86, 8.96, 4.95], [1.02, 6.3, 7.25], [4.24, 4.9, 7.03], [6.55, 3.96, 8.12], [3.24, 3.38, 0.8], [3.9, 6.64, 4.45], [8.28, 6.29, 7.0], [6.39, 9.68, 1.29], [1.98, 1.65, 8.83], [8.75, 3.29, 6.97], [5.87, 6.46, 8.13], [2.55, 0.9, 5.9], [1.8, 9.15, 7.95], [4.54, 10.2, 7.44]], "Ti": [[7.37, 7.27, 5.59], [5.92, 1.51, 4.44], [7.41, 5.31, 0.74], [10.16, 2.17, 7.6], [2.52, 8.04, 0.93], [5.64, 5.86, 3.45], [6.31, 9.86, 6.97], [7.44, 7.33, 8.62], [3.07, 9.54, 6.73], [4.6, 6.46, 6.26], [1.31, 8.31, 3.82]], "Y": [[8.25, 0.15, 9.43], [8.18, 1.95, 2.29], [8.21, 8.52, 2.25], [9.69, 5.25, 3.07], [10.14, 8.23, 7.22], [3.19, 2.94, 6.66]]}}, "density": {"method": "The volume that VASP's r²SCAN+rVV10 gave after the learned potential's quench.", "known_error": "It was 4% from the measured density (root mean square) in 45 oxide glasses and dense films.", "g_per_cm3": 3.9}, "thermal_conductivity": {"method": "Calculated by the harmonic theory of Allen and Feldman, in r²SCAN+rVV10 without spin, by our plane-wave PAW DFT code. That relaxed the cell's atoms again at its volume, to 0.003 eV/Å, and found its force constants by perturbation theory, at 500 eV and Γ. They were interpolated to 4×4×4 wavevectors, with the long-ranged forces of the Born charges. A mode's diffusivity sums its couplings to the others by the heat flux, and we gave that sum's delta function a Gaussian's standard deviation of 1.4 meV, which is four spacings of the lower half of the modes. The modes have Bose–Einstein statistics, and the structure is frozen at every temperature. Anharmonicity, the long free paths of sound waves, any electrons' heat and a film's interfaces are left out.", "known_error": "It usually reads low, and it failed its check on films. For about 55 bulk oxide glasses at room temperature, it gave a median 0.8 of the measured value, and 0.65 to 1.1 for eight in ten. About a quarter of those were measured as diffusivities, which we multiplied by our own heat capacities. For 19 oxide and nitride films the median was 0.8 too, but that range was 0.5 to 1.6, and it predicted the changes between one laboratory's films no better than assuming none. In–Zn and In–Ga–Zn oxides read 0.45 to 0.75, and no oxide of Hf or Zr could be checked. Other temperatures are nearly unchecked, and the cold values can be much lower still, as Si₃N₄'s was at 100 K.", "at_300_k_w_per_m_k": 1.16, "along_x_y_and_z_at_300_k_w_per_m_k": [1.11, 1.2, 1.16], "by_temperature_w_per_m_k": {"100 K": 0.487, "150 K": 0.735, "200 K": 0.921, "250 K": 1.06, "300 K": 1.16, "400 K": 1.29, "500 K": 1.36, "600 K": 1.41}}, "dielectric_response": {"method": "Perturbation theory in r²SCAN+rVV10 by our DFT code, on a shifted 2×2×2 mesh, with the ions' part from the harmonic modes at Γ. One soft mode can dominate that part in a cell.", "known_error": "These weren't themselves checked against measurements. In 356 oxide cells both constants were a median 2% above those of a method in VASP, whose static constant erred by about 25% against measured oxides. That one was 1.6 to 1.8 times too high for five of nine films with much La or Zr, and only 0.4 to 0.6 of the four highest measured constants, those of Nb₂O₅, SrTa₂O₆, LaLuO₃ and a bismuth borate.", "electronic_dielectric_constant": 3.79, "static_dielectric_constant": 15.3, "mean_born_charges_e": {"Al": 2.98, "O": -2.14, "Ti": 4.32, "Y": 3.95}}, "run_times": ["r²SCAN+rVV10 relaxation, perturbation theory with a field and Allen–Feldman sums in our DFT code (98 atoms): 436 s on 16 vCPUs (AMD EPYC)."]}